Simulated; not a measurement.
{"formula": "Nb2NiAu", "space_group": "P4/mmm", "property": "Mössbauer parameters", "of": {"nucleus": "197Au"}, "method": {"name": "r²SCAN", "program": "dft", "known_error": "Those of linear gold(I) were 11 to 38% too small, and those of square-planar gold(III) up to 1.9 mm/s off, most of all where the measured one is near zero. These runs use the DFT code's usual PAW data, as the ground state did."}, "notes": ["The hyperfine field rests on the calculated magnetic order, leaves out its orbital and dipolar parts, which can be as large, and isn't given as a value. It has hardly been tested at this nucleus, and may be several times off.", "Spin–orbit coupling is left out, which can move the gradients at and beside Au. In our tests it moved some heavy elements' by next to nothing, and Bi's in Bi₂Se₃ by over half.", "The gradients are those of the magnetic state, whose order, uneven filling of the orbitals or slight distortion can give a site a gradient or an asymmetry that the structure's symmetry forbids.", "The line was fitted to shifts from −1.47 to +2.45 mm/s, so one outside that range may be further off."], "caution": "The crystal's structure or ground state is in some doubt; see the notes after the results.", "values": {"sites": {"Au": {"isomer_shift_mm_per_s": null, "quadrupole_splitting_mm_per_s": -1.55, "Vzz_1e21_V_per_m2": -14.6, "asymmetry": 0, "Vzz_axis": "along c", "contact_hyperfine_field_T": null}}}, "structure": {"cell": {"a": 3.904, "c": 4.121}, "sites": [["Nb", "2e", 0, 0.5, 0.5], ["Ni", "1a", 0, 0, 0], ["Au", "1c", 0.5, 0.5, 0]], "relaxed_in": "r²SCAN", "starting_structure": "a calculated one from the Alexandria database"}, "ground_state": {"method": "r²SCAN", "program": "dft", "energy_above_hull_meV_per_atom": 89, "magnetic_order": "antiferromagnetic", "kind_of_order_is_decided_in_this_method": false}, "notes_on_the_results": {"notes": ["The parameters are for atoms at rest. Velocities are for the γ ray of 77.3 keV. The splitting has the sign of eQVzz, for the ground level's tabulated quadrupole moment Q of +547 mb (Stone, IAEA, INDC(NDS)-0833, 2021).", "At Au the isomer shift comes out as +4.96 mm/s.", "At Au the calculation gives a contact hyperfine field of zero.", "By Löwdin's projections in the DFT code, Au's d orbitals hold 9.46 electrons, and dxy + dx²−y² − (dxz + dyz)/2 − dz² is +0.05, with z along the axis of Vzz. These counts move charge from anions to cations, so they compare only between sites with like neighbours, and to about 0.03 electron. A positive imbalance makes Vzz more positive, but uneven p orbitals, which aren't counted, often outweigh it.", "The isomer shift is against a source in Pt, from the density at the nucleus by a straight line that is fitted to the measured shifts of 12 sites. It misses those by nearly a fifth of their range, so the shift isn't given as a value.", "The remaining notes are on the crystal's structure and ground state.", "The magnetic order is undecided, since the lowest states are too close to rank with confidence. Only some starts reach its moments, and DFT often gives such a metal moments that the real one lacks, so this one's may not be real."]}, "run_times": {"this_property": ["r²SCAN single point with electric field gradients (8 atoms, 15×15×15 k-mesh, spin-polarised): 3.2 min on 16 vCPUs (Intel Xeon).", "r²SCAN single point with electric field gradients on a coarser k-mesh as a check, 2 runs (8 atoms, 1,600 k-points, spin-polarised): 4.4 to 5.1 min each on 4 vCPUs (Intel Xeon).", "r²SCAN search for the lowest filling of the orbitals with electric field gradients on a coarser k-mesh as a check (8 atoms, 1,600 k-points, spin-polarised): 4.0 min on 4 vCPUs (Intel Xeon).", "r²SCAN single point (8 atoms, 12×12×12 k-mesh, spin-polarised): 29 s on 16 vCPUs (AMD EPYC).", "Together these used 1.9 vCPU-hours."]}}